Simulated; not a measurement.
{"material": "amorphous SiO₂/largely crystalline HfO₂ with an oxide layer of 75% Sm and 25% P", "family": "dipole layers between amorphous silica and largely crystalline hafnia", "design": {"dopant": "Sm", "codopant": "P", "share": 25}, "added_cations_1e14_per_cm2": {"P": 1.81, "Sm": 5.44}, "method": "Learned potentials made this structure. NEP89 quenched the two films, and PET-MAD relaxed them, and then, with every mass set to 25 u, melted the middle of the stack at 5000 K, held it at 3200 K for 4.5 ps, cooled it to 1400 K in 9 ps and then to 100 K, and relaxed it. r²SCAN in our DFT code at 500 eV (PAW, Γ point, dipole correction) then relaxed it for up to 12 steps, towards 0.12 eV/Å. Atoms tagged 0 stayed where the potentials put them, and those tagged 2 moved as one body. The undoped stacks' and crystalline oxides' values were calculated beforehand in our DFT code, with the same PAW files. A threshold shift is the vacuum step of a blank, which is the same stack with a layer of HfO₂, less this stack's. The learned potential is poor for open 4f shells, so it melted Y in place of Sm, and only the DFT relaxation tells the two apart. There Sm is trivalent, with its 4f electrons held in the core, so their levels are left out of the gap. In trials with P alone, no chain of bonds joined the silica to the hafnia in 3 of 16 cells. The shift of such a cell is that of two separate faces with the oxide between them, and not of a bonded gate stack.", "check_against_measurements": "This method missed its check: for six elements, differences between mean shifts were 0.32 V off, where 0.25 was allowed and predicting no change gives 0.44. That supports a large change's direction, and not its size. The other quantities are unchecked. No measured shift was compared for P. No measured shift was compared for Sm.", "limits": "There is no silicon channel, gate metal or fixed charge, and the layer was put at the interface by hand. The potentials have no explicit long-range electrostatics. PET-MAD's energies favour large dipoles more than r²SCAN's do, so it probably exaggerates differences between layers. The slab's free faces can set its gap. The melt's height is fixed by an assumed volume for each oxide, which the added thickness mostly repeats.", "note": "This is one small glass. Its step scatters from glass to glass by 0.6 to 1.2 V, depending on the layer, so only the mean of many is a prediction. A state's shares are as our DFT code divides it among the atoms, and another division would give other shares.", "caution": "Some of these results are doubtful; see the notes after them.", "zero_of_the_shifts": "The blank only adds HfO₂ to HfO₂, which should shift nothing, yet its vacuum step lies 0.26 ± 0.05 V from that of the stack with no layer, for an unknown cause. So the zero of these shifts is unsure by about that much, and those from the blank were mostly more negative than the measured ones.", "threshold_shift_of_all_cells_V": {"mean": -0.531, "standard_error": 0.08, "cells": 126, "mean_from_the_stack_with_no_layer": -0.278}, "r2SCAN": {"vacuum_step_hafnia_less_silica_eV": -0.747, "slab_gap_eV": 4.588, "highest_filled_state_shares": {"Si": 0.0, "O": 0.95, "Hf": 0.05, "Sm": 0.0, "P": 0.0}, "lowest_empty_state_shares": {"Si": 0.0, "O": 0.4, "Hf": 0.59, "Sm": 0.0, "P": 0.0}, "threshold_shift_V": 0.126, "largest_force_left_eV_per_angstrom": 0.212, "dopants": {"P": {"effective_coordination_number": 3.96, "oxygen_bond_angstrom": 1.54, "share_of_its_oxygens_on_Si": 0.12, "share_of_its_oxygens_on_Hf": 0.25}, "Sm": {"effective_coordination_number": 5.73, "oxygen_bond_angstrom": 2.359, "share_of_its_oxygens_on_Si": 0.21, "share_of_its_oxygens_on_Hf": 0.58}}, "Si_O_Si_bridges": 44, "oxygens_on_one_Si": 8, "O_O_bonds": 0}, "structure_from_the_learned_potentials": {"cell_angstrom": [10.5, 10.5, 30.0], "elements": "Si O O Si Si O O O O Si O O O Si O Si O Si O O O O Si O Si Si Si Si O O Si O O O Si Si Si Si O O O O Si O O O Si O O O O O O O O Si O O O O O O O O O Si O Si O Si O Si O O O Hf O O Hf O Hf Hf Hf O O Hf Hf O Hf O O O Hf O Hf O O O O O Hf Hf O O Hf O Hf O O O O O O Hf Hf O O Hf O O O O O Hf O Hf O O O Hf O Hf O O O Hf Hf O O Hf O O O O O O O O O Sm O Sm O Sm Sm P O O Sm Sm O O O P O O", "tags": "0111101011101010110111000111001100110100100001010011111111011110001000012122112121212112222112111121222122111121111221221211222222122112121121211111111111111111111111", "positions_angstrom": [[6.169, 8.598, 8.685], [7.943, 8.984, 15.506], [9.56, 3.131, 9.92], [10.076, 10.395, 11.731], [7.109, 5.923, 14.409], [3.147, 6.063, 6.926], [1.603, 7.154, 11.657], [7.966, 6.501, 6.182], [5.307, 8.26, 9.993], [7.902, 8.13, 12.398], [6.507, 4.791, 13.331], [3.481, 0.656, 8.345], [5.981, 6.735, 15.21], [1.668, 5.991, 7.616], [6.359, 8.684, 12.41], [1.436, 3.488, 6.316], [10.088, 1.138, 12.782], [2.856, 2.597, 13.601], [7.749, 8.847, 8.876], [3.766, 9.747, 15.901], [5.083, 1.276, 10.345], [1.133, 9.777, 11.811], [9.06, 3.06, 6.662], [9.16, 4.525, 7.307], [2.323, 1.757, 8.533], [9.254, 4.326, 10.992], [6.221, 4.942, 11.723], [0.774, 6.822, 10.318], [2.502, 4.258, 5.303], [5.231, 5.897, 5.526], [8.82, 7.866, 9.593], [7.68, 4.763, 10.963], [0.892, 1.212, 9.055], [1.892, 6.64, 9.096], [5.154, 7.959, 11.568], [10.428, 2.637, 13.263], [6.396, 6.218, 6.67], [2.089, 8.545, 12.33], [6.425, 4.864, 7.607], [9.197, 1.808, 7.696], [8.061, 6.967, 13.521], [5.918, 7.503, 7.525], [6.14, 3.351, 7.03], [2.119, 2.193, 6.981], [5.834, 2.175, 8.099], [3.024, 2.762, 9.703], [3.899, 4.96, 5.953], [3.709, 8.559, 12.086], [10.445, 3.09, 5.722], [4.702, 3.563, 6.281], [2.672, 1.209, 14.436], [1.451, 3.055, 12.936], [10.33, 5.522, 10.642], [9.517, 3.745, 12.495], [5.399, 6.353, 11.65], [4.248, 2.596, 10.828], [5.232, 3.88, 10.983], [9.468, 0.514, 10.31], [7.493, 2.953, 6.147], [3.784, 2.283, 12.331], [8.081, 7.396, 10.946], [10.361, 8.182, 10.043], [4.368, 1.841, 16.361], [9.209, 6.753, 8.513], [0.376, 6.528, 6.695], [5.028, 0.92, 8.764], [9.024, 9.314, 12.387], [9.854, 1.72, 9.178], [5.696, 10.062, 8.264], [9.309, 6.097, 7.065], [1.32, 4.409, 7.676], [3.229, 0.734, 15.91], [7.352, 10.148, 22.879], [5.618, 0.961, 20.913], [2.098, 2.413, 24.644], [5.603, 3.784, 23.169], [7.272, 5.87, 18.972], [0.08, 8.64, 18.928], [3.854, 6.368, 24.272], [2.039, 1.045, 20.597], [2.102, 3.783, 23.171], [5.682, 10.017, 19.366], [9.102, 9.035, 23.172], [4.04, 0.624, 19.023], [5.605, 5.223, 24.695], [7.312, 2.137, 20.603], [0.347, 7.524, 20.61], [7.351, 7.623, 22.688], [0.354, 6.37, 24.272], [0.349, 7.622, 22.687], [9.102, 7.664, 24.645], [9.265, 6.239, 20.494], [3.861, 2.016, 20.55], [5.604, 10.473, 24.694], [2.205, 4.609, 19.25], [1.917, 4.331, 17.171], [5.564, 6.244, 20.764], [8.94, 3.55, 20.961], [2.099, 7.663, 24.647], [7.364, 0.711, 19.137], [2.101, 9.034, 23.173], [7.354, 6.369, 24.271], [3.847, 7.622, 22.688], [6.257, 9.826, 17.142], [0.352, 1.12, 24.269], [0.352, 10.147, 22.881], [0.336, 2.162, 20.592], [5.565, 8.752, 20.984], [7.494, 8.621, 19.125], [9.265, 3.285, 17.303], [0.348, 2.371, 22.685], [9.873, 5.924, 17.763], [0.368, 3.738, 19.316], [8.977, 4.634, 19.111], [7.387, 7.251, 20.553], [9.102, 10.473, 24.695], [3.846, 2.371, 22.686], [3.739, 3.686, 16.574], [0.354, 4.899, 22.882], [2.103, 10.472, 24.696], [2.24, 3.532, 21.025], [5.6, 2.414, 24.64], [1.89, 6.266, 20.357], [3.852, 7.391, 20.427], [2.105, 5.221, 24.697], [3.853, 1.12, 24.27], [9.099, 2.414, 24.641], [3.852, 4.898, 22.882], [5.6, 7.664, 24.643], [9.102, 3.785, 23.169], [4.162, 8.535, 18.751], [7.353, 1.121, 24.268], [3.852, 10.147, 22.882], [9.11, 1.023, 20.962], [7.208, 3.359, 18.888], [5.602, 9.035, 23.171], [5.572, 4.763, 19.285], [7.348, 2.374, 22.685], [5.579, 3.519, 20.959], [9.031, 10.086, 19.53], [9.103, 5.223, 24.695], [9.12, 8.76, 21.106], [7.353, 4.9, 22.879], [3.878, 5.894, 18.916], [10.263, 2.735, 14.879], [3.373, 3.752, 14.615], [7.662, 1.084, 15.898], [8.078, 5.027, 15.414], [1.819, 8.434, 13.946], [4.765, 7.999, 16.48], [8.904, 10.111, 17.355], [7.22, 3.228, 16.55], [3.822, 3.333, 18.912], [9.538, 7.898, 16.944], [10.421, 4.734, 16.0], [1.536, 7.821, 15.346], [0.084, 0.886, 18.897], [0.353, 6.806, 15.235], [2.11, 10.116, 18.894], [10.298, 1.374, 16.725], [5.471, 4.462, 17.095], [2.149, 8.734, 20.905], [1.952, 0.946, 16.941], [7.581, 10.137, 16.419], [0.929, 8.91, 16.255], [2.769, 7.147, 15.906]]}, "structure_after_r2SCAN": {"cell_angstrom": [10.5, 10.5, 30.0], "elements": "Si O O Si Si O O O O Si O O O Si O Si O Si O O O O Si O Si Si Si Si O O Si O O O Si Si Si Si O O O O Si O O O Si O O O O O O O O Si O O O O O O O O O Si O Si O Si O Si O O O Hf O O Hf O Hf Hf Hf O O Hf Hf O Hf O O O Hf O Hf O O O O O Hf Hf O O Hf O Hf O O O O O O Hf Hf O O Hf O O O O O Hf O Hf O O O Hf O Hf O O O Hf Hf O O Hf O O O O O O O O O Sm O Sm O Sm Sm P O O Sm Sm O O O P O O", "tags": "0111101011101010110111000111001100110100100001010011111111011110001000012122112121212112222112111121222122111121111221221211222222122112121121211111111111111111111111", "positions_angstrom": [[6.169, 8.598, 8.685], [7.736, 8.985, 15.252], [9.59, 3.152, 9.876], [10.029, 10.398, 11.666], [7.045, 5.94, 14.257], [3.147, 6.063, 6.926], [1.567, 7.225, 11.654], [7.966, 6.501, 6.182], [5.265, 8.254, 9.954], [7.869, 8.15, 12.335], [6.52, 4.744, 13.199], [3.481, 0.656, 8.345], [5.84, 6.725, 14.953], [1.668, 5.991, 7.616], [6.34, 8.736, 12.33], [1.436, 3.488, 6.316], [9.902, 1.127, 12.717], [2.788, 2.541, 13.419], [7.749, 8.847, 8.876], [3.522, 9.809, 16.044], [5.074, 1.304, 10.338], [1.112, 9.861, 11.722], [9.06, 3.06, 6.662], [9.16, 4.525, 7.307], [2.323, 1.757, 8.533], [9.261, 4.374, 10.905], [6.233, 4.97, 11.6], [0.776, 6.863, 10.302], [2.502, 4.258, 5.303], [5.231, 5.897, 5.526], [8.822, 7.873, 9.575], [7.697, 4.811, 10.844], [0.892, 1.212, 9.055], [1.892, 6.64, 9.096], [5.128, 7.984, 11.532], [10.421, 2.614, 13.053], [6.396, 6.218, 6.67], [2.065, 8.639, 12.271], [6.425, 4.864, 7.607], [9.197, 1.808, 7.696], [8.024, 6.966, 13.411], [5.918, 7.503, 7.525], [6.14, 3.351, 7.03], [2.119, 2.193, 6.981], [5.834, 2.175, 8.099], [3.03, 2.788, 9.662], [3.899, 4.96, 5.953], [3.686, 8.603, 12.03], [10.445, 3.09, 5.722], [4.702, 3.563, 6.281], [2.788, 1.07, 14.136], [1.441, 2.761, 12.525], [10.347, 5.559, 10.6], [9.534, 3.804, 12.402], [5.4, 6.382, 11.628], [4.287, 2.678, 10.751], [5.28, 3.961, 10.753], [9.419, 0.507, 10.247], [7.493, 2.953, 6.147], [3.936, 2.532, 12.303], [8.063, 7.392, 10.901], [10.359, 8.216, 10.004], [4.606, 1.85, 15.915], [9.209, 6.753, 8.513], [0.376, 6.528, 6.695], [5.028, 0.92, 8.764], [9.026, 9.288, 12.322], [9.854, 1.72, 9.178], [5.696, 10.062, 8.264], [9.309, 6.097, 7.065], [1.32, 4.409, 7.676], [3.341, 0.827, 15.667], [7.307, 10.169, 22.612], [5.575, 0.975, 20.687], [2.054, 2.434, 24.378], [5.558, 3.805, 22.903], [7.224, 5.899, 18.658], [-0.018, 8.635, 18.664], [3.809, 6.389, 24.005], [2.03, 1.042, 20.297], [2.057, 3.804, 22.905], [5.649, 10.064, 19.13], [9.056, 9.055, 22.905], [4.072, 0.704, 18.73], [5.56, 5.244, 24.429], [7.262, 2.168, 20.349], [0.274, 7.544, 20.346], [7.306, 7.643, 22.421], [0.309, 6.39, 24.005], [0.304, 7.642, 22.421], [9.057, 7.685, 24.378], [9.197, 6.258, 20.234], [3.819, 2.03, 20.303], [5.559, 10.494, 24.428], [2.123, 4.666, 19.055], [1.892, 4.49, 17.023], [5.546, 6.259, 20.51], [8.863, 3.578, 20.69], [2.054, 7.684, 24.38], [7.324, 0.73, 18.911], [2.056, 9.054, 22.907], [7.309, 6.39, 24.004], [3.802, 7.642, 22.422], [6.14, 9.917, 16.897], [0.307, 1.141, 24.003], [0.307, 10.168, 22.615], [0.328, 2.142, 20.324], [5.566, 8.768, 20.737], [7.483, 8.599, 18.795], [9.213, 3.29, 17.027], [0.303, 2.392, 22.419], [9.916, 5.899, 17.614], [0.32, 3.72, 19.081], [8.925, 4.6, 18.833], [7.347, 7.27, 20.285], [9.057, 10.493, 24.429], [3.801, 2.392, 22.419], [3.567, 3.503, 16.487], [0.309, 4.919, 22.616], [2.058, 10.493, 24.429], [2.186, 3.53, 20.785], [5.554, 2.435, 24.374], [1.828, 6.291, 20.178], [3.801, 7.409, 20.23], [2.06, 5.242, 24.43], [3.808, 1.141, 24.003], [9.054, 2.435, 24.374], [3.808, 4.918, 22.615], [5.555, 7.685, 24.377], [9.058, 3.806, 22.903], [4.138, 8.571, 18.59], [7.308, 1.142, 24.002], [3.806, 10.168, 22.615], [9.093, 1.05, 20.686], [7.118, 3.374, 18.613], [5.557, 9.056, 22.904], [5.516, 4.799, 19.021], [7.303, 2.394, 22.418], [5.526, 3.542, 20.694], [9.007, 10.124, 19.251], [9.058, 5.244, 24.429], [9.054, 8.797, 20.837], [7.308, 4.921, 22.613], [3.817, 5.953, 18.717], [10.382, 2.8, 14.645], [2.929, 3.683, 14.555], [7.586, 1.072, 15.511], [8.018, 5.158, 15.314], [1.808, 8.606, 13.881], [4.616, 7.904, 16.383], [8.745, 10.169, 17.082], [7.063, 3.22, 16.229], [3.73, 3.361, 18.685], [9.178, 7.836, 16.826], [10.523, 4.826, 15.747], [1.309, 8.094, 15.26], [0.076, 0.874, 18.602], [0.133, 7.101, 15.06], [2.145, 10.074, 18.494], [10.303, 1.323, 16.381], [5.254, 4.476, 16.858], [2.101, 8.753, 20.634], [2.163, 1.485, 16.646], [7.449, 10.183, 16.13], [0.698, 9.263, 16.056], [2.442, 7.362, 15.944]]}, "notes_on_the_results": {"known_limit": "Where our DFT code holds a lanthanide's 4f shell in the core, it uses pslibrary's PAW files with an added f projector. That projector was set by agreement with VASP, so a repeat in VASP isn't wholly independent. "}, "run_times": ["melt and quench of 2 cells with the learned potential PET-MAD, 64 runs (166 atoms): 2,978 to 6,451 s each on 4 vCPUs (AMD EPYC, Intel Xeon).", "r²SCAN relaxation in our DFT code, 128 runs (166 atoms): 169 to 1,270 s each on 16 vCPUs (AMD EPYC, Intel Xeon).", "HSE06 single point in our DFT code, 3 runs (166 atoms): 434 to 578 s each on 16 vCPUs (AMD EPYC)."]}